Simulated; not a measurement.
{"formula": "Sc5MgAl3", "space_group": "P6_3/mcm", "property": "orbital make-up of the electronic states", "method": {"name": "r²SCAN, with Löwdin's projections of the states", "program": "our DFT code", "known_error": "In our tests on 61 crystals, our DFT code and VASP agreed within 0.05 eV on a centre and 1 point on a share nine times in ten, but another choice of orbitals often changes a share by 10 to 60% of itself, and typically moves a centre by 0.1 eV, or by 0.3 for an early metal's d and 0.7 for a metal's p."}, "notes": ["Our DFT code projects the states on free atoms' orbitals, made orthogonal by Löwdin's method, and our own script averages over energy, so counts and shares are approximate.", "A shell's centre is the mean energy of the middle 80% of its filled states, over all its element's atoms, and its marks are the means around their 10% and 90% points. Its count includes its share of the bonds, so a formally empty shell has one too.", "Energies are from the Fermi level, and states are counted down to −17 eV. A shell may have gaps between its marks, so its centre is a mean and needn't be a level. Weight in a distant band can pull a mark far out, and the centre too.", "Densities of states are of both spins, and are converged to about 5%, except beside narrow peaks and in dips. Those at the Fermi level are averaged over about 0.1 eV, so beside a steep edge they take in its tail.", "The rest of the states lies in shells that aren't named, such as most elements' outer s, or in no orbital, as between the atoms. Most metals' empty p shells aren't projected on, so their neighbours' counts and shares take in part of that weight.", "The d shell of Sc is wide enough to take in part of the neighbours' states, so its weight in the filled states and at the Fermi level can be too high."], "caution": "The crystal's structure or ground state is in some doubt; see the notes after the results.", "structure": {"cell": {"a": 8.474, "c": 6.066}, "sites": [["Sc", "4d", "1/3", "2/3", 0], ["Sc", "6g", 0.3166, 0, 0.25], ["Mg", "2b", 0, 0, 0], ["Al", "6g", 0.6508, 0, 0.25]], "relaxed_in": "r²SCAN", "starting_structure": "a calculated one from the Alexandria database"}, "values": {"filled_shells": {"Sc 3d": {"electrons_per_atom": 1.9, "centre_eV": -1.3, "lower_mark_eV": -3.8, "upper_mark_eV": -0.2}, "Al 3p": {"electrons_per_atom": 2.8, "centre_eV": -1.86, "lower_mark_eV": -4.0, "upper_mark_eV": -0.7}}, "states_at_the_fermi_level_per_eV_per_atom": 0.71, "mean_states_per_eV_per_atom_in_ranges_from_the_fermi_level": {"−1.5 to 0 eV": 0.79, "−0.3 to 0 eV": 0.6, "0 to 0.3 eV": 0.86, "0 to 1.5 eV": 0.82}, "shares_at_the_fermi_level_percent": {"Sc 3d": 82, "Al 3p": 8, "the rest": 9}, "states_at_the_fermi_level_per_eV_per_atom_of_its_element": {"Sc 3d": 1.05, "Al 3p": 0.17}}, "ground_state": {"method": "r²SCAN", "program": "our DFT code", "energy_above_hull_meV_per_atom": 13, "magnetic_order": "ferromagnetic", "kind_of_order_is_decided_in_this_method": false}, "notes_on_the_results": {"notes": ["Within 1.5 eV of the Fermi level the density of states, per eV and atom and averaged over about 0.1 eV, is highest (1.02) at +1.30 eV. Within 1.5 eV of the Fermi level it is lowest (0.48) at −0.35 eV.", "The remaining notes are on the crystal's structure and ground state.", "The magnetic order is undecided, since the lowest states are too close to rank with confidence. DFT often gives a metal weak moments that the real one lacks, so this one's may not be real."]}, "run_times": {"this_property": ["Our DFT code, r²SCAN single point with density of states (18 atoms, 150 k-points, 891-point k-mesh for the density of states, spin-polarised): 44 s on 16 vCPUs (AMD EPYC)."]}}